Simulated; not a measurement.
{"formula": "MgIn2S4", "space_group": "Fd-3m", "property": "point defect", "of": {"defect": "interstitial H"}, "method": {"name": "r²SCAN supercell at one k-point, searched from several starting structures in PBEsol, corrected for its size, and set against HSE06's band edges", "program": "VASP 6.6.1, with our DFT code for the band edges and the permittivity, and pydefect 0.10.1 for the correction", "known_error": "Hydrogen's levels were 0.07 eV from measured ones on average in eight semiconductors; formation energies were 0.5 eV off for Schottky and Frenkel pairs, nearly all in halides, and a like calculation of neutral oxygen vacancies was 0.8 eV off."}, "notes": ["Charges from +1 to −1 were calculated, in a supercell of 56 atoms whose images lie 10.8 Å apart. There, at one mean-value k-point, away from Γ, VASP relaxed ten defect structures with PBEsol, and then, with r²SCAN, the best at each charge that the defect held. A relaxation stops, often at its first step in the second functional, once it is predicted to gain under 4 meV more in the first or 8 meV in the second, and that gain is counted. One that runs out of steps may have up to 50 meV left. The size correction (after Kumagai and Oba) uses a static permittivity of 11.4.", "Only its likeliest places were calculated, so a lower one may have been missed. Only the nearest neighbours are listed, so longer bonds may be left out. HSE06 often makes so wide a gap too narrow, by a few tenths of an eV or, in the widest, by over 2 eV, so levels may lie further from one edge or both than is given, and one just inside the true gap may be missed. The edges' error also passes into the formation energies of charged states, and of those with a shallow or localised carrier.", "The remaining notes are on the crystal's structure and ground state.", "The gap in r²SCAN is typically 20 to 30% too narrow, by our tests."], "caution": "Some of these results are doubtful; see the notes after them.", "structure": {"origin_choice": 2, "cell": {"a": 10.8}, "sites": [["Mg", "8a", 0.125, 0.125, 0.125], ["In", "16d", 0.5, 0.5, 0.5], ["S", "32e", 0.257, 0.257, 0.257]], "relaxed_in": "r²SCAN", "starting_structure": "a calculated one from the Materials Project"}, "values": {"host_band_gap_eV": 2.75, "stable_charges": [1, -1], "transition_levels": [{"charges": "+1/-1", "above_valence_band_eV": 2.26, "below_conduction_band_eV": 0.49}], "formation_energy_with_fermi_level_at_valence_band_top_eV": {"+1": -0.29, "-1": 4.24}, "formation_energy_with_fermi_level_in_mid_gap_eV": 1.09, "growth_for_these_energies": {"favours_the_defect": "most", "chemical_potentials_from_elements_at_0_K_eV": {"H": -0.71}, "in_equilibrium_with": ["H₂ gas at 1000 K and 1 bar"]}}, "ground_state": {"method": "r²SCAN", "program": "our DFT code", "energy_above_hull_meV_per_atom": 0, "magnetic_order": "none"}, "notes_on_the_results": {"notes": ["Aligned by the mean electrostatic potential, HSE06's valence-band top lies 0.38 eV below r²SCAN's, and its conduction-band bottom 0.17 eV above r²SCAN's, whose gap is 2.20 eV with the supercell's settings. Unless it is said below, a deep level stays put while those edges move, so its depth changes by that edge's shift.", "The level (+1/−1) takes more than one electron at once (negative U), and there the charge 0 lies 0.23 eV higher with its electron self-trapped (and its self-interaction taken out).", "At a charge of +1, it has 1 S at 1.32 Å. At a charge of −1, it has 2 Mg at 1.89 Å.", "The following capture's numbers are only for information, and aren't settled, since one of its two states is never stable. At a charge of 0 the defect can capture a hole from the valence-band top, which frees 2.49 eV. The atoms then move, by 3.9 amu^½ Å in mass-weighted distance, and give 0.81 eV to phonons, so the emission peaks at 1.68 eV. Of that relaxation, 0.16 eV is the correction for the cell's size, mostly for the ions' polarisation beyond it. The motion and its forces are only those within the cell. By the forces that set off that motion, the phonons' mean energy is 33 meV, and so the Huang–Rhys factor is 25. That makes the band 0.38 eV wide at half its height in the cold, and 0.51 eV at 300 K. The two states' parabolas cross 0.88 eV up, which is the classical barrier to capture without light. Any error in HSE06's gap passes into these energies. This capture is at the level (+1/0), 2.49 eV above the valence-band top and 0.26 eV below the conduction-band bottom. That isn't among the levels above, since the state at a charge of 0 misses being stable by 0.23 eV where it comes nearest. In that state the electron traps itself. 41% of its orbital is on one In, with 32% in all on four S nearby. The In's 5 bonds to S, of 2.49 to 2.61 Å, lengthen by between 0.12 and 0.15 Å. The In moves 0.25 Å relative to those neighbours.", "With the Fermi level at the valence-band top, the formation energy is 2.21 eV at a charge of 0. By these runs that charge is never stable.", "H₂ is taken as no richer than at 1000 K and 1 bar, and all else is at 0 K. Steam and hydrogen's other gaseous compounds are counted only as solids at 0 K, so in a crystal that hydrogen reduces easily the true formation energy is higher. With the Fermi level less than 0.29 eV above the valence-band top its energy is below zero, so it would form until it had pushed the Fermi level back.", "The remaining notes are on the crystal's structure and ground state.", "Only estimates put some other structures of this formula higher, so one may still be lower. They rest partly on a stored DFT result in our DFT code's r²SCAN+rVV10, shifted by a fit to the scale of our DFT code's r²SCAN, and partly on a structure that a learned potential relaxed, and DFT didn't."]}, "run_times": {"this_property": ["Our DFT code, r²SCAN single point (14 atoms, 3×3×3 k-mesh): 3 s on 4 vCPUs (Intel Xeon 6975P-C).", "Our DFT code, HSE06 single point with band energies (14 atoms, 3×3×3 k-mesh, bands at 1 k-point): 76 s on 16 vCPUs (AMD EPYC).", "Our DFT code, r²SCAN single point with band energies (14 atoms, 4×4×4 k-mesh, bands at 4 k-points): 6 s on 4 vCPUs (AMD EPYC).", "Our DFT code, r²SCAN DFPT Γ-point phonons, permittivity and Born charges with their ground state (14 atoms, 4×4×4 k-mesh, further k-points of its own for the field's response): 32 s on 16 vCPUs (AMD EPYC).", "pydefect, finite-size charge corrections, 17 runs: 2 to 4 s each on 4 vCPUs, summing to 38 s.", "Its runs, timed or not, include those on the perfect crystal, and any on an element, but not those behind its hull of competing phases."]}}